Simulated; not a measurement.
{"formula": "SrAl2O(BO3)2", "space_group": "R-3c", "property": "phonon spectrum", "method": {"name": "harmonic phonons by finite displacements in r²SCAN", "program": "The DFT code for the forces and phonopy 4.13 for the interpolation, with our own scripts for the force constants and sums", "known_error": "In our tests of r²SCAN on insulators without moments, the highest optical frequency at Γ, without any longitudinal shift, was typically 1.3% from the measured one (91 crystals) and the entropy at 298 K 1.2% (62), with nine in ten within about 6 and 4%, but one soft polar mode was 30% too low."}, "notes": ["The force constants are from frozen waves at 8 distinct wavevectors, on a superlattice that is at least 19 Å across.", "The LO–TO splitting is from Born charges and ε∞ found by perturbation theory with r²SCAN.", "The optical frequencies at Γ are without the shift of the longitudinal modes.", "The sums over the modes are given whether or not the crystal survives to each temperature, and leave out anharmonicity and thermal expansion.", "An instability between the calculated wavevectors could be missed, as could a weak one to a uniform strain.", "The Debye temperature is that of a Debye spectrum with the same mean frequency, and can lie far from the usual one, which rests on the sound waves.", "The dispersion's lines are in the reciprocal axes of the conventional cell, and run from Γ up to the wave that doubles the primitive cell. A point with * is interpolated, which is least sure for the lowest branches, and can make a real mode imaginary. At ζ = 0 the longitudinal modes have their shift for that direction.", "Wavevectors q are in the reciprocal axes of the conventional cell.", "The remaining notes are on the crystal's structure and ground state.", "The gap in r²SCAN is typically 20 to 30% too narrow, by our tests."], "caution": "Some of these results are doubtful; see the notes after them.", "values": {"has_imaginary_modes": null, "highest_frequency_cm-1": 1406, "optical_frequencies_at_gamma_cm-1": [20, 20, 52, 52, 73, 73, 96, 96, 122, 122, 139, 140, 144, 144, 161, 161, 168, 208, 216, 246, 246, 267, 267, 269, 270, 295, 295, 308, 308, 361, 365, 446, 475, 500, 500, 502, 502, 506, 506, 507, 507, 651, 660, 729, 729, 730, 730, 733, 734, 734, 734, 734, 758, 781, 783, 1039, 1041, 1049, 1051, 1104, 1162, 1277, 1277, 1277, 1277, 1287, 1287, 1288, 1288], "highest_longitudinal_frequency_at_gamma_cm-1": 1406, "frequencies_at_zone_boundary_cm-1": {"q = (0, 0, 3/2)": [18, 18, 18, 18, 64, 64, 64, 64, 74, 74, 104, 104, 104, 104, 156, 156, 156, 156, 184, 184, 210, 210, 255, 255, 255, 255, 270, 270, 303, 303, 303, 303, 363, 363, 477, 477, 501, 501, 501, 501, 506, 506, 506, 506, 655, 655, 730, 730, 730, 730, 734, 734, 734, 734, 761, 761, 782, 782, 1040, 1040, 1050, 1050, 1162, 1162, 1277, 1277, 1277, 1277, 1288, 1288, 1288, 1288], "q = (0, 1/2, 1)": [39, 49, 58, 59, 95, 99, 104, 106, 110, 120, 128, 142, 144, 158, 160, 189, 204, 205, 224, 232, 244, 258, 260, 270, 292, 302, 321, 325, 332, 336, 351, 357, 385, 394, 435, 437, 448, 450, 457, 459, 491, 497, 518, 518, 622, 624, 718, 729, 730, 734, 738, 739, 739, 740, 742, 744, 769, 775, 1047, 1047, 1048, 1049, 1081, 1083, 1293, 1293, 1297, 1297, 1364, 1376, 1381, 1391], "q = (1/2, 0, 1/2)": [52, 52, 72, 72, 79, 79, 96, 96, 129, 129, 134, 134, 146, 146, 175, 175, 208, 208, 229, 229, 248, 248, 265, 265, 298, 298, 325, 325, 331, 331, 354, 354, 390, 390, 436, 436, 449, 449, 458, 458, 494, 494, 518, 518, 623, 623, 722, 722, 733, 733, 738, 738, 740, 740, 743, 743, 772, 772, 1047, 1047, 1049, 1049, 1082, 1082, 1293, 1293, 1297, 1297, 1368, 1368, 1388, 1388]}, "dispersion_cm-1": {"(ζ, 0, 0)": {"ζ = 0": [0, 0, 0, 20, 23, 52, 52, 73, 73, 96, 96, 122, 137, 139, 140, 144, 144, 161, 168, 169, 208, 216, 246, 248, 267, 267, 269, 270, 295, 306, 308, 308, 361, 365, 446, 475, 500, 501, 502, 506, 506, 507, 507, 565, 651, 660, 729, 729, 730, 733, 734, 734, 734, 734, 751, 758, 781, 783, 1039, 1041, 1049, 1051, 1104, 1162, 1277, 1277, 1277, 1287, 1287, 1288, 1288, 1406], "ζ = 3/4": [38, 63, 70, 76, 78, 83, 90, 110, 111, 119, 126, 131, 139, 145, 157, 165, 171, 173, 185, 196, 224, 228, 246, 258, 263, 270, 300, 302, 311, 315, 316, 323, 373, 374, 451, 452, 480, 481, 482, 483, 510, 518, 528, 547, 634, 638, 726, 727, 732, 733, 734, 735, 736, 737, 744, 750, 779, 781, 1039, 1039, 1047, 1049, 1095, 1099, 1284, 1285, 1292, 1293, 1332, 1342, 1369, 1394], "ζ = 3/2": [39, 49, 58, 59, 95, 99, 104, 106, 110, 120, 128, 142, 144, 158, 160, 189, 204, 205, 224, 232, 244, 258, 260, 270, 292, 302, 321, 325, 332, 336, 351, 357, 385, 394, 435, 437, 448, 450, 457, 459, 491, 497, 518, 518, 622, 624, 718, 729, 730, 734, 738, 739, 739, 740, 742, 744, 769, 775, 1047, 1047, 1048, 1049, 1081, 1083, 1293, 1293, 1297, 1297, 1364, 1376, 1381, 1391]}, "(ζ, ζ, 0)": {"ζ = 0": [0, 0, 0, 20, 23, 52, 52, 73, 73, 96, 96, 122, 137, 139, 140, 144, 144, 161, 168, 169, 208, 216, 246, 248, 267, 267, 269, 270, 295, 306, 308, 308, 361, 365, 446, 475, 500, 501, 502, 506, 506, 507, 507, 565, 651, 660, 729, 729, 730, 733, 734, 734, 734, 734, 751, 758, 781, 783, 1039, 1041, 1049, 1051, 1104, 1162, 1277, 1277, 1277, 1287, 1287, 1288, 1288, 1406], "ζ = 1/3*": [68, 74, 79, 91, 96, 108, 109, 116, 124, 131, 135, 141, 174, 178, 182, 185, 227, 228, 243, 243, 255, 255, 283, 284, 294, 295, 295, 295, 335, 335, 337, 337, 349, 349, 435, 435, 451, 451, 462, 462, 526, 526, 526, 526, 598, 598, 709, 709, 735, 735, 738, 739, 739, 740, 752, 752, 764, 764, 1050, 1050, 1050, 1050, 1079, 1079, 1293, 1293, 1317, 1317, 1367, 1367, 1383, 1383], "ζ = 1/2": [39, 49, 58, 59, 95, 99, 104, 106, 110, 120, 128, 142, 144, 158, 160, 189, 204, 205, 224, 232, 244, 258, 260, 270, 292, 302, 321, 325, 332, 336, 351, 357, 385, 394, 435, 437, 448, 450, 457, 459, 491, 497, 518, 518, 622, 624, 718, 729, 730, 734, 738, 739, 739, 740, 742, 744, 769, 775, 1047, 1047, 1048, 1049, 1081, 1083, 1293, 1293, 1297, 1297, 1364, 1376, 1381, 1391]}, "(0, 0, ζ)": {"ζ = 0": [0, 0, 0, 20, 20, 52, 52, 73, 73, 96, 96, 122, 122, 139, 140, 144, 144, 161, 161, 196, 208, 216, 246, 246, 267, 267, 269, 270, 295, 295, 308, 308, 361, 365, 475, 480, 500, 500, 502, 502, 506, 506, 507, 507, 651, 660, 729, 729, 730, 730, 734, 734, 734, 734, 758, 764, 781, 783, 1039, 1041, 1049, 1051, 1162, 1162, 1277, 1277, 1277, 1277, 1287, 1287, 1288, 1288], "ζ = 3/4*": [12, 12, 19, 19, 38, 55, 55, 71, 71, 97, 97, 108, 114, 114, 149, 149, 160, 160, 165, 193, 208, 214, 248, 248, 263, 263, 269, 270, 298, 298, 307, 307, 362, 365, 475, 479, 501, 501, 501, 501, 506, 506, 507, 507, 652, 658, 729, 729, 730, 730, 734, 734, 734, 734, 759, 763, 781, 783, 1039, 1041, 1050, 1051, 1162, 1162, 1277, 1277, 1277, 1277, 1287, 1287, 1288, 1288], "ζ = 3/2": [18, 18, 18, 18, 64, 64, 64, 64, 74, 74, 104, 104, 104, 104, 156, 156, 156, 156, 184, 184, 210, 210, 255, 255, 255, 255, 270, 270, 303, 303, 303, 303, 363, 363, 477, 477, 501, 501, 501, 501, 506, 506, 506, 506, 655, 655, 730, 730, 730, 730, 734, 734, 734, 734, 761, 761, 782, 782, 1040, 1040, 1050, 1050, 1162, 1162, 1277, 1277, 1277, 1277, 1288, 1288, 1288, 1288]}}, "density_of_states": {"bin_width_cm-1": 100, "percent_of_modes": [9, 16, 12, 11, 8, 6, 3, 17, 0, 0, 8, 0, 5, 6, 0]}, "mean_frequency_cm-1": 539, "mean_frequency_by_element_cm-1": {"Sr": 127, "Al": 487, "B": 918, "O": 504}, "debye_temperature_of_the_mean_frequency_K": 1034, "widest_gap_cm-1": 254, "branch_groups": [{"branches": 34, "range_cm-1": [0, 394], "kinetic_energy_percent": {"O": 65, "Sr": 18, "Al": 12}}, {"branches": 10, "range_cm-1": [434, 565], "kinetic_energy_percent": {"O": 54, "Al": 40}}, {"branches": 2, "range_cm-1": [598, 660], "kinetic_energy_percent": {"Al": 59, "O": 30, "B": 11}}, {"branches": 12, "range_cm-1": [709, 783], "kinetic_energy_percent": {"O": 52, "B": 30, "Al": 17}}, {"branches": 4, "range_cm-1": [1037, 1051], "kinetic_energy_percent": {"O": 95}}, {"branches": 2, "range_cm-1": [1078, 1162], "kinetic_energy_percent": {"O": 76, "Al": 22}}, {"branches": 8, "range_cm-1": [1277, 1406], "kinetic_energy_percent": {"B": 70, "O": 30}}], "zero_point_energy_meV_per_atom": 100.2, "vibrational_free_energy_meV_per_atom": {"50 K": 100, "100 K": 98, "200 K": 90, "298 K": 76, "600 K": 3, "1000 K": -143}, "vibrational_entropy_J_per_K_mol_atoms": {"50 K": 1.5, "100 K": 4.7, "200 K": 11.0, "298 K": 16.5, "600 K": 29.3, "1000 K": 40.6}, "isochoric_heat_capacity_J_per_K_mol_atoms": {"50 K": 2.9, "100 K": 6.6, "200 K": 11.9, "298 K": 15.4, "600 K": 20.9, "1000 K": 23.2}, "isochoric_specific_heat_at_298_K_J_per_g_K": 0.672, "mean_on_site_force_constant_N_per_m": {"Sr": 110, "Al": 477, "B": 650, "O": 367}, "rms_displacement_along_one_axis_at_298_K_Å": null, "rms_displacement_along_one_axis_at_0_K_Å": null, "rms_displacement_by_axis_at_298_K_Å": null}, "structure": {"cell": {"a": 4.915, "c": 47.997}, "sites": [["Sr", "6b", 0, 0, 0], ["Al", "12c", 0, 0, 0.215], ["B", "12c", 0, 0, 0.1327], ["O", "6a", 0, 0, 0.25], ["O", "36f", 0.0293, 0.4229, 0.0327]], "relaxed_in": "r²SCAN", "starting_structure": "a measured one from the Crystallography Open Database"}, "ground_state": {"method": "r²SCAN", "program": "dft", "energy_above_hull_meV_per_atom": 22, "magnetic_order": "none"}, "notes_on_the_results": {"notes": ["The zone's boundary is listed only where a wave doubles the cell. The softest mode there has 43% of its kinetic energy on O, 32% on Sr and 16% on Al, and moves the atoms mostly perpendicular to c.", "A mode at Γ or on the zone's boundary is too soft, beside the calculation's noise, to be sure of its frequency or that it's real, so the displacements are unsettled and may be far off, and the sums at 50 to 200 K are less sure than the rest."]}, "run_times": {"this_property": ["r²SCAN single point (24 atoms, 128 k-points): 19 s on 4 vCPUs (AMD EPYC).", "r²SCAN single point, 20 runs: from 16 s (24 atoms, 128 k-points) to 51 s (48 atoms, 64 k-points) on 16 vCPUs (AMD EPYC), summing to 9.9 min.", "r²SCAN single point, 111 runs: from 37 s (48 atoms, 64 k-points) to 2.0 min (96 atoms, 32 k-points) on 16 vCPUs (AMD EPYC), summing to 2.2 h.", "r²SCAN DFPT permittivity and Born charges with their ground state (24 atoms, 49 k-points, further k-points of its own for the field's response): 19 s on 16 vCPUs (AMD EPYC).", "phonopy, phonon spectrum and thermal properties from given force constants (24 atoms): 8 s on 4 vCPUs (AMD EPYC).", "phonopy, phonon density of states from given force constants (24 atoms): 5 s on 4 vCPUs (AMD EPYC).", "phonopy, phonon dispersion from given force constants (24 atoms): 3 s on 4 vCPUs (AMD EPYC).", "Together these used 37 vCPU-hours."]}}